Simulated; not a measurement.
{"formula": "Pb5Bi17O23(PO4)5", "space_group": "Cm", "property": "orbital make-up of the electronic states", "method": {"name": "r²SCAN, with Löwdin's projections of the states", "program": "our DFT code", "known_error": "In our tests on 61 crystals, our DFT code and VASP agreed within 0.05 eV on a centre and 1 point on a share nine times in ten, but another choice of orbitals often changes a share by 10 to 60% of itself, and typically moves a centre by 0.1 eV, or by 0.3 for an early metal's d and 0.7 for a metal's p."}, "notes": ["Our DFT code projects the states on free atoms' orbitals, made orthogonal by Löwdin's method, and our own script averages over energy, so counts and shares are approximate.", "A shell's centre is the mean energy of the middle 80% of its filled states, over all its element's atoms, and its marks are the means around their 10% and 90% points. Its count includes its share of the bonds, so a formally empty shell has one too.", "What a shell has below the lowest energy that is counted, as in the 2s bands of N, O and F, is left out, so its count can be short.", "Energies are from the valence-band top, and states are counted down to −12 eV, or −17 for Pb 6s and Bi 6s. A shell may have gaps between its marks, so its centre is a mean and needn't be a level. Weight in a distant band can pull a mark far out, and the centre too.", "The shares of the highest filled and the lowest empty state are means over any states that are degenerate with them. Those within 0.3 eV can differ, since a flatter band nearby can outweigh that state.", "The rest of the states lies in shells that aren't named, such as most elements' outer s, or in no orbital, as between the atoms.", "These states are calculated without spin–orbit coupling, which would split Bi 6p and Pb 6p.", "The remaining notes are on the crystal's structure and ground state.", "With spin–orbit coupling a gap in r²SCAN is usually too narrow, so it needn't be nearer the real one than the gap without."], "caution": "The crystal's structure or ground state is in some doubt; see the notes after the results.", "values": {"filled_shells": {"Pb 6s": {"electrons_per_atom": 1.9, "centre_eV": -5.13, "lower_mark_eV": -7.2, "upper_mark_eV": -0.3}, "Pb 6p": {"electrons_per_atom": 0.9, "centre_eV": -2.8, "lower_mark_eV": -4.7, "upper_mark_eV": -0.8}, "Bi 6s": {"electrons_per_atom": 1.7, "centre_eV": -8.26, "lower_mark_eV": -10.3, "upper_mark_eV": -1.5}, "Bi 6p": {"electrons_per_atom": 1.4, "centre_eV": -3.48, "lower_mark_eV": -6.2, "upper_mark_eV": -1.2}, "P 3p": {"electrons_per_atom": 1.1, "centre_eV": -5.05, "lower_mark_eV": -6.1, "upper_mark_eV": -2.7}, "O 2p": {"electrons_per_atom": 5.0, "centre_eV": -2.62, "lower_mark_eV": -6.2, "upper_mark_eV": -0.7}}, "shares_within_0.3_eV_of_the_valence_band_top_percent": {"O 2p": 75, "Pb 6s": 13, "Bi 6s": 5, "Bi 6p": 3, "Pb 6p": 2, "the rest": 2}, "shares_within_0.3_eV_of_the_conduction_band_bottom_percent": {"Bi 6p": 59, "O 2p": 10, "Pb 6p": 7, "Bi 6s": 4, "Pb 6s": 1, "the rest": 18}, "shares_of_the_highest_filled_state_percent": {"O 2p": 75, "Pb 6s": 11, "Bi 6s": 7, "Bi 6p": 3, "Pb 6p": 2, "the rest": 2}, "shares_of_the_lowest_empty_state_percent": {"Bi 6p": 57, "Pb 6p": 10, "O 2p": 6, "Bi 6s": 5, "Pb 6s": 2, "the rest": 19}}, "structure": {"cell": {"a": 15.909, "b": 16.577, "c": 11.402, "beta": 133.15}, "sites": [["Pb", "2a", 0, 0, 0], ["Pb", "2a", 0.0103, 0, 0.6777], ["Pb", "2a", 0.3492, 0, 0.3387], ["Pb", "4b", 0.3495, 0.3315, 0.6906], ["Bi", "2a", 0.0179, 0, 0.3493], ["Bi", "2a", 0.3429, 0, 0.0021], ["Bi", "2a", 0.3667, 0, 0.682], ["Bi", "2a", 0.6887, 0, 0.6781], ["Bi", "2a", 0.705, 0, 0.3804], ["Bi", "4b", 0.0327, 0.3299, 0.6779], ["Bi", "4b", 0.0402, 0.3222, 0.0323], ["Bi", "4b", 0.1798, 0.1449, 0.0158], ["Bi", "4b", 0.1935, 0.1547, 0.3667], ["Bi", "4b", 0.3605, 0.3243, 0.3601], ["Bi", "4b", 0.3657, 0.3303, 0.0312], ["P", "2a", 0.6957, 0, 0.0472], ["P", "4b", 0.0054, 0.3422, 0.3241], ["P", "4b", 0.1927, 0.1534, 0.7077], ["O", "2a", 0.1925, 0, 0.4543], ["O", "2a", 0.2338, 0, 0.0428], ["O", "2a", 0.5934, 0, 0.8627], ["O", "2a", 0.7937, 0, 0.6286], ["O", "2a", 0.811, 0, 0.0895], ["O", "4b", 0.012, 0.0936, 0.2102], ["O", "4b", 0.0175, 0.0934, 0.841], ["O", "4b", 0.0281, 0.2687, 0.2669], ["O", "4b", 0.0629, 0.2788, 0.8821], ["O", "4b", 0.0787, 0.131, 0.5387], ["O", "4b", 0.114, 0.3939, 0.4447], ["O", "4b", 0.1893, 0.2392, 0.7568], ["O", "4b", 0.1912, 0.4242, 0.1233], ["O", "4b", 0.1961, 0.0899, 0.208], ["O", "4b", 0.1963, 0.2594, 0.2253], ["O", "4b", 0.2057, 0.0948, 0.829], ["O", "4b", 0.2965, 0.1412, 0.7255], ["O", "4b", 0.3077, 0.411, 0.8448], ["O", "4b", 0.3339, 0.4113, 0.4705], ["O", "4b", 0.3783, 0.0898, 0.5592], ["O", "4b", 0.4078, 0.2588, 0.5558], ["O", "4b", 0.4108, 0.1061, 0.1718], ["O", "4b", 0.4614, 0.2929, 0.9797], ["O", "4b", 0.4543, 0.1827, 0.3951]], "relaxed_in": "r²SCAN", "starting_structure": "a calculated one from the Materials Project"}, "ground_state": {"method": "r²SCAN", "program": "our DFT code", "energy_above_hull_meV_per_atom": 11, "magnetic_order": "none"}, "notes_on_the_results": {"notes": ["The remaining notes are on the crystal's structure and ground state.", "The crystal's relaxation moved far from the starting structure.", "The ground state's band edges weren't searched for again with spin–orbit coupling, so its gap with that may be too wide.", "Without spin–orbit coupling, a wide gap in r²SCAN of an oxide of Bi is typically within about 10% of the measured edge of absorption."]}, "run_times": {"this_property": ["Our DFT code, r²SCAN single point with density of states (70 atoms, 3×3×3 k-mesh, 252-point k-mesh for the density of states): 35 min on 16 vCPUs (Intel Xeon)."]}}